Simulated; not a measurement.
{"formula": "Mg3N2", "space_group": "Ia-3", "property": "Seebeck coefficient against doping and temperature", "of": {"carriers": "holes"}, "method": {"name": "Boltzmann equation at a constant relaxation time, on r²SCAN's bands with spin–orbit coupling", "program": "The DFT code and BoltzTraP2 26.3.1"}, "notes": ["BoltzTraP2 interpolated the bands from 54 k-points that symmetry leaves distinct, and misses further points near the edges by about 3 meV.", "Each mass is that of one parabolic band with as many holes and the same conductivity or Seebeck coefficient.", "While one sign of carrier conducts, the coefficient depends on how the relaxation time changes with energy, and not on its length. The second set of values has scattering in proportion to the density of states, which in doped crystals missed measurements by more, nearly always falling short, and sometimes had the wrong sign.", "Doping only moves the Fermi level in the static crystal's bands, which is crude at 10²¹ per cm³. Phonon drag and polarons are left out, and whether the crystal can be so doped or so heated isn't calculated.", "The remaining notes are on the crystal's structure and ground state.", "The gap in r²SCAN is typically 20 to 30% too narrow, by our tests."], "caution": "Some of these results are doubtful; see the notes after them.", "structure": {"cell": {"a": 9.932}, "sites": [["Mg", "48e", 0.0978, 0.139, 0.6323], ["N", "8a", 0, 0, 0], ["N", "24d", 0.2808, 0, 0.25]], "relaxed_in": "r²SCAN", "starting_structure": "a calculated one from the Materials Project"}, "values": {"net_doping_per_cm3": [1e+18, 1e+19, 1e+20, 1e+21], "seebeck_coefficient_microvolt_per_K": {"300 K": [790, 592, 393, 192], "600 K": [847, 649, 451, 253], "900 K": [883, 685, 487, 289]}, "seebeck_coefficient_with_scattering_by_density_of_states_microvolt_per_K": {"300 K": [777, 578, 380, 180], "600 K": [834, 636, 437, 240], "900 K": [871, 673, 474, 277]}, "conductivity_over_relaxation_time_1e18_per_ohm_m_s": {"300 K": [0.0059, 0.059, 0.58, 5.6], "600 K": [0.0046, 0.046, 0.46, 4.4], "900 K": [0.0039, 0.039, 0.39, 3.8]}, "fermi_level_below_the_valence_band_top_eV": {"300 K": [-0.19, -0.13, -0.07, 0.0], "600 K": [-0.42, -0.3, -0.18, -0.05], "900 K": [-0.66, -0.48, -0.31, -0.12]}, "conductivity_mass_in_electron_masses": {"300 K": [4.8, 4.8, 4.8, 5.0], "600 K": [6.1, 6.1, 6.1, 6.4], "900 K": [7.3, 7.3, 7.3, 7.5]}, "seebeck_mass_in_electron_masses": {"300 K": [9.9, 9.9, 9.9, 9.0], "600 K": [7.7, 7.7, 7.7, 7.5], "900 K": [6.8, 6.8, 6.8, 6.7]}, "highest_power_factor_over_relaxation_time_1e10_W_per_m_K2_s": {"300 K": 21, "600 K": 28, "900 K": 31}, "doping_at_that_power_factor_per_cm3": {"300 K": 1e+21, "600 K": 1e+21, "900 K": 1e+21}, "seebeck_coefficient_at_that_power_factor_microvolt_per_K": {"300 K": 192, "600 K": 253, "900 K": 289}, "gap_of_these_bands_eV": 2.21}, "ground_state": {"method": "r²SCAN", "program": "dft", "energy_above_hull_meV_per_atom": 0, "magnetic_order": "none"}, "notes_on_the_results": {"notes": ["The bands have a gap of 2.21 eV, against a gap of 2.22 eV without spin–orbit coupling.", "Within 0.3 eV of their top, the valence bands have maxima at Γ (one valley, shared by 2 bands), at Γ (one valley, 0.02 eV lower), at N (6 valleys, 0.02 eV lower), at H (one valley, 0.08 eV lower) and further off at other points. Valleys with a barrier of under 15 meV between them count as one.", "The highest power factor is sought among the dopings of 10¹⁷ to 10²¹ per cm³ that give the coefficient the carriers' own sign, and leave the Fermi level within 0.5 eV of the gap. At 300, 600 and 900 K it is still rising at one of those limits."], "on_the_method": {"known_error": "In our only tests with gaps over 1 eV in r²SCAN, on three oxides and TiCoSb, whose gaps reach 2.2 eV, it fell short of all 14 measured coefficients, typically by a third."}}, "run_times": {"this_property": ["r²SCAN+SOC single point with band energies, 3 runs (40 atoms, 3×3×3 k-mesh): from 19 s (bands at 11 k-points) to 56 s (bands at 52 k-points) on 16 vCPUs (AMD EPYC), summing to 97 s.", "BoltzTraP2, band interpolation and Boltzmann transport (40 atoms, 28 bands, 54 irreducible k-points): 5 s on 4 vCPUs (AMD EPYC).", "BoltzTraP2, band interpolation and search for valleys (40 atoms, 28 bands, 54 irreducible k-points): 3 s on 4 vCPUs (AMD EPYC).", "Together these used 26 vCPU-minutes."]}}